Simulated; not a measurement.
{"formula": "KLiTmF5", "space_group": "P2_1/c", "property": "elastic stiffness", "method": {"name": "r²SCAN, from the stresses under strains of about 1% with the atoms relaxed, at 0 K", "program": "our DFT code", "known_error": "In our tests of r²SCAN on semiconductors and insulators without moments, the bulk modulus was typically 6% from the measured one (167 crystals), and the shear modulus 4%, mostly too high (57)."}, "notes": ["The constants are the independent ones, in Voigt's notation, with x along a and y in the plane of a and b.", "The first three moduli are a polycrystal's, as Hill's means of Reuss's and Voigt's bounds, and they give the sound speeds and the Debye temperature. The hydrostatic bulk modulus is a single crystal's, in the limit of zero pressure. The minimum conductivity is Cahill's estimate of what vibrations alone would carry in the same solid fully disordered, at high temperature, and isn't the crystal's.", "An elastically stable crystal can still have unstable vibrations.", "With 4f held in the core, any softening from those electrons' order or their response to a strain is left out. In our tests on 19 such crystals of trivalent lanthanides, eight of them elements, the bulk modulus was typically 4% from the measured one.", "The remaining notes are on the crystal's structure and ground state.", "Tm is calculated as trivalent, with its 4f electrons held in the core, so their moment and levels are left out. Its PAW file is pslibrary's, regenerated with an added f projector that was set by agreement with VASP.", "Tm's empty 4f level may really lie below the conduction band, and narrow the gap.", "The gap in r²SCAN is usually too narrow, unless a real 4f level lies inside it."], "values": {"bulk_modulus_GPa": 60.8, "shear_modulus_GPa": 30.7, "young_modulus_GPa": 78.9, "poisson_ratio": 0.28, "elastically_stable": true, "elastic_constants_GPa": {"C11": 98.9, "C12": 39.9, "C13": 52.0, "C22": 91.4, "C23": 35.8, "C33": 115, "C44": 29.2, "C55": 42.3, "C66": 26.8, "C15": 8.1, "C25": 4.0, "C35": 16.8, "C46": 0.0}, "density_g_per_cm3": 4.92, "hydrostatic_bulk_modulus_GPa": 59.4, "bulk_modulus_bounds_GPa": [59.4, 62.3], "shear_modulus_bounds_GPa": [29.9, 31.5], "universal_anisotropy_index": 0.3, "bulk_over_shear_modulus": 1.98, "young_moduli_along_x_y_z_GPa": [68.3, 72.7, 80.7], "linear_compressibilities_along_x_y_z_per_TPa": [5.07, 7.02, 4.75], "longitudinal_sound_speed_km_per_s": 4.55, "transverse_sound_speed_km_per_s": 2.5, "mean_sound_speed_km_per_s": 2.78, "debye_temperature_K": 352, "minimum_lattice_thermal_conductivity_W_per_m_K": 0.96}, "structure": {"cell": {"a": 6.343, "b": 11.642, "c": 6.183, "beta": 113.72}, "sites": [["K", "4e", 0.0541, 0.1509, 0.0408], ["Li", "4e", 0.4395, 0.7462, 0.5393], ["Tm", "4e", 0.3177, 0.5023, 0.1804], ["F", "4e", 0.0448, 0.5098, 0.8272], ["F", "4e", 0.2744, 0.6928, 0.2225], ["F", "4e", 0.2912, 0.1733, 0.7783], ["F", "4e", 0.3349, 0.5298, 0.5488], ["F", "4e", 0.4644, 0.1041, 0.4652]], "relaxed_in": "r²SCAN", "starting_structure": "a calculated one from the Materials Project"}, "ground_state": {"method": "r²SCAN", "program": "our DFT code", "energy_above_hull_meV_per_atom": 0, "magnetic_order_without_4f_moments": "none"}, "run_times": {"this_property": ["Our DFT code, r²SCAN relaxation in a fixed cell for the elastic constants, 9 runs (32 atoms, 48 k-points): from 15 s (2 steps) to 41 s (5 steps) on 16 vCPUs (AMD EPYC), summing to 4.4 min."]}}